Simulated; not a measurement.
{"formula": "Mg4In3Sn2", "space_group": "P-1", "property": "optical response and colour of a metal", "method": {"name": "r²SCAN", "program": "dft", "known_error": "In our tests on 21 metals, its reflectance near 633 nm missed the measured one by 4 percentage points in the median, but by 19 to 28 in copper, TiN and AuAl₂, and in an earlier test by 38 in VN."}, "notes": ["The spectrum is that of independent particles, without local fields or spin–orbit coupling. The free electrons' damping isn't calculated, but taken as 0.1 eV. The transitions between bands are smeared by 0.1 eV, and their lifetimes, which would smooth peaks and dips, are left out.", "A reflectance is a flat surface's at normal incidence, and the colour is that of its mirror reflection in daylight. They and ε are means over polarisations. The film is free-standing and has that mean ε, and the sunlight is AM1.5G. The sphere is far smaller than the wavelength, and a value for a range is a mean over photon energy.", "The lowest plasmon is taken as the first energy at which ε₁ rises through zero with an ε₂ under 2, or under 5 if that zero is sharp. The strongest peak of energy loss can lie far higher. Over 8 eV ε₁ often grazes zero, so the plasmon can be many eV wide, and another zero could have counted. Its energy hasn't been tested against measurement."], "structure": {"cell": {"a": 4.472, "b": 5.411, "c": 9.919, "alpha": 101.96, "beta": 90.45, "gamma": 114.85}, "sites": [["Mg", "2i", 0.0052, 0.0064, 0.3316], ["Mg", "2i", 0.3347, 0.6664, 0.1117], ["In", "1a", 0, 0, 0], ["In", "2i", 0.3362, 0.6674, 0.4408], ["Sn", "2i", 0.3328, 0.6709, 0.7897]], "relaxed_in": "r²SCAN", "starting_structure": "a calculated one from the Alexandria database"}, "values": {"unscreened_plasma_energy_of_free_electrons_eV": 6.87, "least_unscreened_plasma_energy_over_polarisations_eV": 6.1, "polarisation_of_plasmon_and_onset": "in the direction in which the crystal conducts best", "lowest_plasmon_eV": 12.03, "interband_onset_eV": null, "reflectance_percent": {"450 nm": 83, "550 nm": 82, "633 nm": 81, "650 nm": 81}, "permittivity_at_633_nm": {"ε1": -29, "ε2": 27}, "interband_ε2": {"0.5 eV": 190, "0.75 eV": 101, "1 eV": 61, "1.25 eV": 39, "1.5 eV": 31, "2 eV": 25, "3 eV": 8.0, "5 eV": 1.6}, "plasmonic_quality_−ε1/ε2_at_633_nm": 1.1, "colour_CIELAB": {"L*": 93, "a*": -1, "b*": -1, "C*": 1}, "sunlight_absorbed_by_an_opaque_piece_percent": 17, "daylight_through_a_10_nm_film_percent": 13, "width_of_hyperbolic_range_eV": 0.0, "absorption_of_a_small_sphere_in_water_um2_per_um3": {"400 to 700 nm": 6.0, "700 to 1350 nm": 1.9}, "mean_interband_ε2_from_800_to_2500_nm": 74}, "ground_state": {"method": "r²SCAN", "program": "dft", "energy_above_hull_meV_per_atom": 91, "magnetic_order": "none"}, "notes_on_the_results": {"notes": ["The free electrons' plasma energy is 6.87 eV (7.3 at 36° from a, 7.2 at 50° from b and 6.1 at 40° from b). The plasmon is given for light polarised in the direction in which the crystal conducts best. With the transitions between bands, the lowest plasmon lies at 12.03 eV, where that polarisation's ε₁ rises through zero and ε₂, with the free electrons' part, is 0.10.", "For light polarised in the direction in which the crystal conducts best, the ε₂ of the transitions between bands is already over 1 at 0.3 eV, the lowest energy that is looked at, so no onset is given. A clear window, in which it stays under 1 just above the plasmon, is looked for only where the plasmon lies under 5 eV.", "At 633 nm, by axis, ε is −38 + 15i at 44° from c, −27 + 27i along a and −23 + 38i at 40° from b. Depending on the polarisation, the reflectance runs from 75 to 89%, a contrast of 14 points.", "The absorption of a small sphere of it in water has no strong, clear peak between 0.5 and 5 eV, but rises to 83 μm² per μm³ by 5 eV. The sphere's plasmon needs ε₁ near −3.5 and a small ε₂."]}, "run_times": {"this_property": ["r²SCAN single point with independent-particle optics (9 atoms, 308 k-points, 116 bands, k·p interpolation between the k-points): 70 s on 16 vCPUs (AMD EPYC)."]}}